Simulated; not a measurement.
{"formula": "SiS2", "space_group": "Ibam", "property": "core-level binding energy in X-ray photoemission", "of": {"line": "Si 2p3/2"}, "method": {"name": "HSE06 without the valence electrons' spin–orbit coupling, with a core electron taken out of one atom in a supercell of 48 atoms, and the valence electrons relaxed (ΔSCF)", "program": "dft", "known_error": "In our tests without moments, this calculation in HSE06 missed 25 measured lines of B to Ti by 0.45 eV on average, mostly on the low side."}, "notes": ["The hole leaves the supercell charged. The DFT code adds 0.50 eV for its periodic images, with the electrons' permittivity of 3.4 to 4.8 that it gives in r²SCAN.", "Counted from the valence band's top, an energy tells as much of that top as of the atom's charge, and a spectrum that is counted from the Fermi level would lie higher.", "The energies are the calculation's own, with no measured line to set their scale. In the supercell, the DFT code's search for a lower state of the electrons was off. Satellites, vibrations and surfaces are left out.", "The remaining notes are on the crystal's structure and ground state.", "The crystal lies 7 meV per atom above another structure of this formula, one from the Materials Project in space group P2_1/c, whose strongest bonds, judged by their lengths, form layers.", "A real form can lie above another if it is made at high pressure or temperature. DFT can also misrank two forms, as r²SCAN puts rutile above anatase, and hcp Co above bcc.", "The gap in r²SCAN+rVV10 is typically 20 to 30% too narrow, by our tests."], "structure": {"cell": {"a": 5.537, "b": 9.543, "c": 5.524}, "sites": [["Si", "4a", 0, 0, 0.25], ["S", "8j", 0.211, 0.1184, 0]], "relaxed_in": "r²SCAN+rVV10", "starting_structure": "a measured one from the Crystallography Open Database"}, "values": {"binding_energy_from_the_valence_band_top_eV": 100.16, "counted_from": "the valence band's top"}, "ground_state": {"method": "r²SCAN+rVV10", "program": "dft", "energy_above_hull_meV_per_atom": 7, "magnetic_order": "none"}, "notes_on_the_results": {"notes": ["The same calculation in plain r²SCAN gives 102.29 eV. Part of that difference is the core's own, and alike in all of the element's crystals."]}, "run_times": {"this_property": ["HSE06 single point (6 atoms, 72 k-points): 9 s on 16 vCPUs (AMD EPYC).", "r²SCAN DFPT permittivity and Born charges with their ground state (6 atoms, 72 k-points, further k-points of its own for the field's response): 19 s on 4 vCPUs (Intel Xeon).", "pydefect, image-charge correction: 2 s on 4 vCPUs (Intel Xeon).", "HSE06 ΔSCF core-level binding energy from a ground state and a spin-polarised core-hole run (48 atoms, 9 k-points): 9.6 min on 32 vCPUs (AMD EPYC).", "r²SCAN+rVV10 single point (6 atoms, 72 k-points): 9 s on 4 vCPUs (Intel Xeon).", "r²SCAN single point (6 atoms, 72 k-points): 12 s on 4 vCPUs (Intel Xeon).", "r²SCAN ΔSCF core-level binding energy from a ground state and a spin-polarised core-hole run (48 atoms, 9 k-points): 66 s on 16 vCPUs (Intel Xeon).", "Together these used 5.5 vCPU-hours."]}}